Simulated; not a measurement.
{"formula": "Co7Ni2", "space_group": "P-31m", "property": "magnetocrystalline anisotropy and orbital moments", "method": {"name": "r²SCAN with spin–orbit coupling, in the projected form, by second variation, summed by tetrahedra, without the spins' canting", "program": "dft", "known_error": "On 20 ferromagnetic metals in our tests, given their measured structures and orders, it had the measured easy direction for 16 and the anisotropy constant within a factor of two for 10, but another order can reverse its sign. r²SCAN has no unique form for spins that can tilt. On 60 random magnets with small cells, in the DFT code but with smearing, older PAW data and coarser k-meshes, the spin–orbit part in its multicollinear form, which we trust less, differed from the projected form's by a median of 21%, and had the other sign for 6."}, "notes": ["The anisotropy field is 2K/M, the magnetic hardness is √(K/μ₀M²), and the bound on the energy product is for a coercivity as large as that field.", "The anisotropy is for 0 K, and includes the dipolar energy. We haven't tested the orbital moments against measurements.", "An element's sites are numbered as they come in the structure.", "The remaining notes are on the crystal's structure and ground state.", "r²SCAN puts the magnetic metals Cr, Fe and Co too low in energy beside many of their compounds, so one that has been made can seem unstable, most of all where that element is among its competing phases.", "r²SCAN can give a metal moments that are too large, or that the real one lacks, and can choose the wrong order."], "structure": {"cell": {"a": 4.281, "c": 6.063}, "sites": [["Co", "1a", 0, 0, 0], ["Co", "6k", 0.3342, 0, 0.3345], ["Ni", "2c", "1/3", "2/3", 0]], "relaxed_in": "r²SCAN", "starting_structure": "a calculated one from the Alexandria database"}, "values": {"anisotropy_constant_MJ_per_m3": 0.52, "anisotropy_energy_meV_per_magnetic_atom": 0.035, "easy_axis": "c", "direction_is_clear_of_the_k_point_error": true, "anisotropy_field_T": 0.76, "magnetic_hardness_parameter": 0.47, "bound_on_the_energy_product_kJ_per_m3": 587, "spin_magnetisation_T": 1.73, "orbital_moments_μB": {"spins along c": {"Co1": 0.074, "Co2": 0.078, "Ni": 0.048}, "spins along [1 −1 0]": {"Co1": 0.076, "Co2": 0.077, "Ni": 0.044}}}, "ground_state": {"method": "r²SCAN", "program": "dft", "energy_above_hull_meV_per_atom": 32, "magnetic_order": "ferromagnetic"}, "notes_on_the_results": {"notes": ["Spin–orbit coupling is added to the collinear state by second variation. In r²SCAN the spin moments within atomic spheres are Co1 2.05, Co2 1.95, Ni 0.75 μB. The magnetic atoms are taken to be those of Co1, Co2 and Ni.", "The easy axis is c. Spins at right angles to it, along [1 −1 0], cost 0.0347 meV per magnetic atom more, so K = 0.52 MJ/m³, to within about 0.03 from the k-points and how they are summed.", "In meV per magnetic atom, the energy along [1 −1 0] less that along c is made of +0.0379 from spin–orbit coupling in second variation with smearing, −0.0003 from removing the smearing and −0.0028 from the dipolar fields between the atoms (without a sample's shape). Half the change in each element's spin–orbit energy is Co +0.0212, Ni +0.0162. That splits what two elements cause together equally between them, and would add up to the first part if second order were exact.", "Orbital moments are means over a site's atoms, projected on orthogonalised (Löwdin) atomic orbitals, in second variation, and positive where parallel to the atom's spin.", "The dipolar part is summed over the spin density of the run without spin–orbit coupling. It leaves out each atom's field on itself, taking an atom to be all the points that lie nearest to it.", "In its projected form, r²SCAN sees the spin density only along the direction that is being tested, so a tilt of the spins away from that direction has no exchange field. Symmetry lets the spins cant when they lie along some of these directions. The projected form leaves out the energy of that canting, which can exceed the whole anisotropy, and reverse its sign.", "The finest k-mesh has 3,072 points. The directions' energies are summed on it by tetrahedra, which have no smearing but converge more slowly with the k-mesh. The density, the spin and orbital moments and the elements' shares have a Gaussian smearing of 0.1 eV. The PAW data and the cutoff, of 561 eV, are the defaults of the DFT code."]}, "run_times": {"this_property": ["r²SCAN single point (9 atoms, 384 k-points, spin-polarised): 16 s on 4 vCPUs (Intel Xeon).", "NumPy and SciPy, dipolar sum over the spin density: 4 s on 4 vCPUs (Intel Xeon).", "r²SCAN single point with force-theorem magnetic anisotropy, continued from the converged state (9 atoms, 384 k-points, 3,072-point k-mesh for the non-self-consistent bands, spin-polarised): 2.9 min on 4 vCPUs (Intel Xeon).", "Together these used 13 vCPU-minutes."]}}